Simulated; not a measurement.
{"formula": "Ta6NbW3", "space_group": "P2_1/m", "property": "orbital make-up of the electronic states", "method": {"name": "r²SCAN, with Löwdin's projections of the states", "program": "our DFT code", "known_error": "In our tests on 61 crystals, our DFT code and VASP agreed within 0.05 eV on a centre and 1 point on a share nine times in ten, but another choice of orbitals often changes a share by 10 to 60% of itself, and typically moves a centre by 0.1 eV, or by 0.3 for an early metal's d and 0.7 for a metal's p."}, "notes": ["Our DFT code projects the states on free atoms' orbitals, made orthogonal by Löwdin's method, and our own script averages over energy, so counts and shares are approximate.", "A shell's centre is the mean energy of the middle 80% of its filled states, over all its element's atoms, and its marks are the means around their 10% and 90% points. Its count includes its share of the bonds, so a formally empty shell has one too.", "Energies are from the Fermi level, and states are counted down to −17 eV. A shell may have gaps between its marks, so its centre is a mean and needn't be a level. Weight in a distant band can pull a mark far out, and the centre too.", "Densities of states are of both spins, and are converged to about 5%, except beside narrow peaks and in dips. Those at the Fermi level are averaged over about 0.1 eV, so beside a steep edge they take in its tail.", "The rest of the states lies in shells that aren't named, such as most elements' outer s, or in no orbital, as between the atoms. Most metals' empty p shells aren't projected on, so their neighbours' counts and shares take in part of that weight.", "These states are calculated without spin–orbit coupling, which would split Ta 5d and W 5d."], "structure": {"cell": {"a": 8.001, "b": 4.596, "c": 9.751, "beta": 105.34}, "sites": [["Ta", "2e", 0.0483, 0.25, 0.4018], ["Ta", "2e", 0.2419, 0.25, 0.9944], ["Ta", "2e", 0.3524, 0.25, 0.2971], ["Ta", "2e", 0.4443, 0.25, 0.5979], ["Ta", "2e", 0.6611, 0.25, 0.2047], ["Ta", "2e", 0.855, 0.25, 0.7999], ["Nb", "2e", 0.5506, 0.25, 0.8992], ["W", "2e", 0.1481, 0.25, 0.6977], ["W", "2e", 0.7475, 0.25, 0.5023], ["W", "2e", 0.9527, 0.25, 0.1017]], "relaxed_in": "r²SCAN", "starting_structure": "a calculated one from the Alexandria database"}, "values": {"filled_shells": {"Ta 5d": {"electrons_per_atom": 4.0, "centre_eV": -1.95, "lower_mark_eV": -4.1, "upper_mark_eV": -0.4}, "Nb 4d": {"electrons_per_atom": 4.3, "centre_eV": -1.73, "lower_mark_eV": -3.8, "upper_mark_eV": -0.4}, "W 5d": {"electrons_per_atom": 5.0, "centre_eV": -2.02, "lower_mark_eV": -4.1, "upper_mark_eV": -0.5}}, "states_at_the_fermi_level_per_eV_per_atom": 0.95, "mean_states_per_eV_per_atom_in_ranges_from_the_fermi_level": {"−1.5 to 0 eV": 1.3, "−0.3 to 0 eV": 1.09, "0 to 0.3 eV": 0.82, "0 to 1.5 eV": 0.47}, "shares_at_the_fermi_level_percent": {"Ta 5d": 51, "W 5d": 24, "Nb 4d": 11, "the rest": 15}, "states_at_the_fermi_level_per_eV_per_atom_of_its_element": {"Ta 5d": 0.8, "Nb 4d": 1.01, "W 5d": 0.75}}, "ground_state": {"method": "r²SCAN", "program": "our DFT code", "energy_above_hull_meV_per_atom": 16, "magnetic_order": "none"}, "notes_on_the_results": {"notes": ["Within 1.5 eV of the Fermi level the density of states, per eV and atom and averaged over about 0.1 eV, is highest (1.62) at −0.65 eV. It stays above half of that from −2.18 to +0.18 eV, which reaches beyond those 1.5 eV. Within 1.5 eV of the Fermi level it is lowest (0.33) at +1.10 eV."]}, "run_times": {"this_property": ["Our DFT code, r²SCAN single point with density of states (20 atoms, 160 k-points, 882-point k-mesh for the density of states): 2.1 min on 16 vCPUs (AMD EPYC)."]}}